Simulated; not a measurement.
{"formula": "CrPt2Cu", "space_group": "P4/mmm", "property": "orbital make-up of the electronic states", "method": {"name": "r²SCAN, with Löwdin's projections of the states", "program": "our DFT code", "known_error": "In our tests on 61 crystals, our DFT code and VASP agreed within 0.05 eV on a centre and 1 point on a share nine times in ten, but another choice of orbitals often changes a share by 10 to 60% of itself, and typically moves a centre by 0.1 eV, or by 0.3 for an early metal's d and 0.7 for a metal's p."}, "notes": ["Our DFT code projects the states on free atoms' orbitals, made orthogonal by Löwdin's method, and our own script averages over energy, so counts and shares are approximate.", "A shell's centre is the mean energy of the middle 80% of its filled states, over all its element's atoms, and its marks are the means around their 10% and 90% points. Its count includes its share of the bonds, so a formally empty shell has one too.", "Energies are from the Fermi level, and states are counted down to −12 eV, or −17 for Cr 3d. A shell may have gaps between its marks, so its centre is a mean and needn't be a level. Weight in a distant band can pull a mark far out, and the centre too.", "Densities of states are of both spins, and are converged to about 5%, except beside narrow peaks and in dips. Those at the Fermi level are averaged over about 0.1 eV, so beside a steep edge they take in its tail.", "The rest of the states lies in shells that aren't named, such as most elements' outer s, or in no orbital, as between the atoms. Most metals' empty p shells aren't projected on, so their neighbours' counts and shares take in part of that weight.", "These states are calculated without spin–orbit coupling, which would split Pt 5d.", "The remaining notes are on the crystal's structure and ground state.", "r²SCAN puts the magnetic metals Cr, Fe and Co too low in energy beside many of their compounds, so one that has been made can seem unstable, most of all where that element is among its competing phases.", "r²SCAN can give a metal moments that are too large, or that the real one lacks, and can choose the wrong order."], "structure": {"cell": {"a": 3.908, "c": 3.659}, "sites": [["Cr", "1a", 0, 0, 0], ["Pt", "2e", 0, 0.5, 0.5], ["Cu", "1c", 0.5, 0.5, 0]], "relaxed_in": "r²SCAN", "starting_structure": "a calculated one from the Alexandria database"}, "values": {"filled_shells": {"Cr 3d": {"electrons_per_atom": 4.9, "centre_eV": -2.05, "lower_mark_eV": -5.2, "upper_mark_eV": -0.4}, "Pt 5d": {"electrons_per_atom": 9.0, "centre_eV": -3.62, "lower_mark_eV": -5.7, "upper_mark_eV": -1.1}, "Cu 3d": {"electrons_per_atom": 9.7, "centre_eV": -2.69, "lower_mark_eV": -4.5, "upper_mark_eV": -1.3}}, "states_at_the_fermi_level_per_eV_per_atom": 0.45, "mean_states_per_eV_per_atom_in_ranges_from_the_fermi_level": {"−1.5 to 0 eV": 1.09, "−0.3 to 0 eV": 0.5, "0 to 0.3 eV": 0.47, "0 to 1.5 eV": 0.42}, "shares_at_the_fermi_level_percent": {"Cr 3d": 39, "Pt 5d": 35, "Cu 3d": 6, "the rest": 19}, "states_at_the_fermi_level_per_eV_per_atom_of_its_element": {"Cr 3d": 0.7, "Pt 5d": 0.32, "Cu 3d": 0.12}}, "ground_state": {"method": "r²SCAN", "program": "our DFT code", "energy_above_hull_meV_per_atom": 20, "magnetic_order": "ferromagnetic"}, "notes_on_the_results": {"notes": ["Within 1.5 eV of the Fermi level the density of states, per eV and atom and averaged over about 0.1 eV, is highest (1.99) at −0.75 eV. It stays above half of that from −1.18 to −0.48 eV. Within 1.5 eV of the Fermi level it is lowest (0.29) at +1.30 eV."]}, "run_times": {"this_property": ["Our DFT code, r²SCAN single point with density of states (4 atoms, 810 k-points, 5,202-point k-mesh for the density of states, spin-polarised): 51 s on 4 vCPUs (AMD EPYC)."]}}